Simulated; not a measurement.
{"formula": "Ca2NF", "space_group": "Fd-3m", "property": "point defect", "of": {"defect": "C on N's site"}, "method": {"name": "r²SCAN supercell at one k-point, searched from several starting structures in PBEsol, relaxed in VASP, given its energies by single points in our DFT code, corrected for its size, and set against HSE06's band edges", "program": "VASP 6.6.1 for the supercells' structures, with our DFT code for their energies, our DFT code for the band edges and the permittivity, and pydefect 0.10.1 for the correction", "known_error": "Twenty-four acceptors' levels were 0.26 eV from measured ones on average, and mostly too deep; formation energies were 0.5 eV off for Schottky and Frenkel pairs, nearly all in halides, and a like calculation of neutral oxygen vacancies was 0.8 eV off. All those tests but the oxygen vacancies' had VASP's energies for the supercells, and not our DFT code's. The cells weren't relaxed again in our DFT code, which would usually change the energies only slightly. A capture's relaxation and emission peak are more sensitive to that."}, "notes": ["F₂ and N₂ are taken as no richer than at 1000 K and 1 bar, and all else is at 0 K.", "Each charge's spin was chosen at a k-point that splits degenerate levels, and in PBEsol unless another came close there, so a higher one may be the true one. Only the nearest neighbours are listed, so longer bonds may be left out. HSE06 often makes so wide a gap too narrow, by a few tenths of an eV or, in the widest, by over 2 eV, so levels may lie further from one edge or both than is given, and one just inside the true gap may be missed. The edges' error also passes into the formation energies of charged states, and of those with a shallow or localised carrier.", "The remaining notes are on the crystal's structure and ground state.", "The gap in r²SCAN is typically 20 to 30% too narrow, by our tests."], "caution": "Some of these results are doubtful; see the notes after them.", "structure": {"origin_choice": 2, "cell": {"a": 9.93}, "sites": [["Ca", "32e", 0.2396, 0.2396, 0.2396], ["N", "16c", 0, 0, 0], ["F", "16d", 0.5, 0.5, 0.5]], "relaxed_in": "r²SCAN", "starting_structure": "a calculated one from the Open Quantum Materials Database"}, "values": {"host_band_gap_eV": 3.0, "stable_charges": [1, 0, -1], "further_charges_may_be_stable": true, "transition_levels": [{"charges": "+1/0", "above_valence_band_eV": 1.06, "below_conduction_band_eV": 1.94}, {"charges": "0/-1", "above_valence_band_eV": 2.05, "below_conduction_band_eV": 0.94}], "formation_energy_with_fermi_level_at_valence_band_top_eV": {"+1": 0.87, "0": 1.93, "-1": 3.99}, "formation_energy_with_fermi_level_in_mid_gap_eV": 1.93, "growth_for_these_energies": {"favours_the_defect": "most", "chemical_potentials_from_elements_at_0_K_eV": {"C": -0.45, "N": -2.64}, "in_equilibrium_with": ["solid Ca₂C₃ from our own calculations", "solid CaF₂ from the Materials Project", "solid Ca₂N from the Materials Project"]}, "unpaired_electrons": {"+1": 2, "0": 1, "-1": 0}, "capture_of_a_carrier": {"charge_before": -1, "captures": "hole", "zero_phonon_line_eV": 2.05, "relaxation_energy_eV": 0.84, "mean_phonon_energy_meV": 40, "huang_rhys_factor": 21.2, "classical_barrier_to_nonradiative_capture_eV": 0.44, "emission_peak_if_radiative_eV": 1.21, "emission_width_at_300_K_eV": 0.53}}, "ground_state": {"method": "r²SCAN", "program": "our DFT code", "energy_above_hull_meV_per_atom": 0, "magnetic_order": "none"}, "notes_on_the_results": {"notes": ["Charges from +3 to −1 were calculated, in a supercell of 64 atoms whose images lie 9.9 Å apart. There, at one mean-value k-point, away from Γ, VASP relaxed 17 defect structures with PBEsol, and then, with r²SCAN, the best at each charge that the defect held. A relaxation stops, often at its first step in the second functional, once it is predicted to gain under 4 meV more in the first or 8 meV in the second, and that gain is counted. One that runs out of steps may have up to 50 meV left. The size correction (after Kumagai and Oba) uses a static permittivity of 17.0.", "Aligned by the mean electrostatic potential, HSE06's valence-band top lies 0.48 eV below r²SCAN's, and its conduction-band bottom 0.24 eV above r²SCAN's, whose gap is 2.27 eV with the supercell's settings. Unless it is said below, a deep level stays put while those edges move, so its depth changes by that edge's shift.", "The formation energies and levels are from single points in our DFT code with r²SCAN, at the same k-point, on the structures that VASP relaxed: the perfect cell's and the defect's at charges of +3, +2, +1, 0 and −1. The elements' energies are our DFT code's too, as the chemical potentials are. The structures, the spins, the orbitals that decide which states count and the relaxation that follows a capture are VASP's. So are r²SCAN's own gap and band edges above, and the energy by which the perfect crystal traps a carrier, which therefore compares only roughly with the energies here.", "At a charge of −1, it has 6 Ca at 2.41 Å, where N had 6 Ca at 2.38 Å. At a charge of 0, with one unpaired electron and 64% of the atoms' spin on one C, it has 6 Ca at 2.44 to 2.47 Å, where N had 6 Ca at 2.38 Å. At a charge of +1, with two unpaired electrons and 65% of the atoms' spin on one C, it has 6 Ca at 2.52 Å, where N had 6 Ca at 2.38 Å. At a charge of +2, with three unpaired electrons and 54% of the atoms' spin on one C, it has 6 Ca at 2.56 Å, where N had 6 Ca at 2.38 Å.", "At a charge of −1 the defect can capture a hole from the valence-band top, which frees 2.05 eV. The atoms then move, by 1.2 amu^½ Å in mass-weighted distance, and give 0.84 eV to phonons, so the emission peaks at 1.21 eV. Of that relaxation, 0.37 eV is the correction for the cell's size, mostly for the ions' polarisation beyond it. The motion and its forces are only those within the cell. By the forces that set off that motion, the phonons' mean energy is 40 meV, and so the Huang–Rhys factor is 21. That makes the band 0.43 eV wide at half its height in the cold, and 0.53 eV at 300 K. The two states' parabolas cross 0.44 eV up, which is the classical barrier to capture without light. Any error in HSE06's gap passes into these energies. Stiff modes rule the phonons' mean energy, so the Huang–Rhys factor is a lower bound. The hole is taken from its band's edge, though by this method it first traps itself in this crystal, by 0.51 eV, which would lower the zero-phonon line by as much. In our tests in GaN, this method's emission peaks were 0.15 to 0.9 eV too low.", "At a charge of +2, but for the move of the valence-band top to HSE06's, holes are bound hardly more deeply than in the perfect crystal, if at all, and may lie on the host. So that charge isn't counted. Whether a charge more positive than +1 is stable isn't known, since that turns on an energy that this method can't give.", "These numbers aren't settled, and are only for information. With the Fermi level at the valence-band top, the formation energy came out at 2.05 eV at a charge of +3 and 0.49 eV at +2. Counted from the valence-band top, the runs put the level (+2/+1) at 0.38 eV.", "Another form of this crystal is 4 meV per atom lower, so this one may be unstable to a distortion that this supercell can't hold."]}, "run_times": {"this_property": ["Our DFT code, r²SCAN single point, 7 runs: from 9 s (16 atoms, 4×4×4 k-mesh) to 2.1 min (64 atoms, 1 k-point, spin-polarised, charged cell) on 4 vCPUs, summing to 8.3 min.", "Our DFT code, HSE06 single point (16 atoms, 4×4×4 k-mesh): 20 s on 16 vCPUs (AMD EPYC).", "Our DFT code, r²SCAN single point with band energies (16 atoms, 4×4×4 k-mesh, bands at 4 k-points): 9 s on 4 vCPUs (AMD EPYC).", "Our DFT code, r²SCAN DFPT Γ-point phonons, permittivity and Born charges with their ground state (16 atoms, 4×4×4 k-mesh, further k-points of its own for the field's response): 19 s on 16 vCPUs (AMD EPYC).", "pydefect, finite-size charge corrections, 20 runs: 2 to 4 s each on 4 vCPUs, summing to 44 s.", "Its runs, timed or not, include those on the perfect crystal, and any on an element, but not those behind its hull of competing phases."]}}